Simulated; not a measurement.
{"material": "amorphous Si₃₆La₁₄Te₅₀ oxide", "nominal_atomic_percent": {"La": 4.78, "O": 65.87, "Si": 12.29, "Te": 17.06}, "how_its_cells_were_made": "The learned potential PET-MAD-S 1.6 cooled 6 melts of about 99 atoms (starting temperature 3400 to 4100 K) at 74 to 89 K/ps, with its pressure corrected to DFT's, to 45% of their starting temperature, and then to 300 K in a few ps. VASP, in r²SCAN+rVV10 without spin, then relaxed each glass's atoms and volume at 0 K. Springs kept the hot anions from pairing. So fast a quench leaves more disorder than a real glass has, and the composition may really crystallise or unmix.", "cell": "Number 3 of 6. One cell's values scatter about the glass's.", "atoms_in_the_cell": {"La": 4, "O": 66, "Si": 13, "Te": 17}, "structure": {"method": "A learned potential's quench, last relaxed in r²SCAN+rVV10 by our DFT code.", "cubic_cell_side_angstrom": 11.403, "positions_angstrom": {"La": [[5.76, 6.42, 1.39], [10.03, 6.03, 0.15], [11.08, 10.39, 7.65], [4.81, 7.66, 8.67]], "O": [[10.35, 1.39, 8.27], [8.84, 1.79, 10.44], [1.82, 3.89, 9.67], [0.16, 5.01, 1.65], [8.33, 1.81, 1.57], [1.37, 9.09, 8.19], [5.38, 6.6, 3.93], [5.31, 6.63, 6.68], [4.35, 8.24, 1.7], [9.91, 8.41, 7.26], [8.19, 2.17, 5.16], [9.44, 6.66, 4.95], [0.36, 2.67, 3.14], [9.85, 0.77, 3.6], [1.92, 3.85, 5.27], [8.96, 4.01, 7.08], [8.49, 4.64, 9.77], [2.81, 6.76, 3.58], [10.65, 2.88, 0.64], [3.26, 8.07, 5.94], [6.16, 5.82, 10.42], [1.66, 8.15, 1.62], [7.87, 7.5, 0.87], [0.53, 8.01, 4.01], [7.74, 8.32, 3.44], [5.12, 1.44, 8.31], [2.41, 8.93, 10.66], [0.53, 6.95, 10.92], [10.01, 7.26, 2.29], [5.35, 9.3, 4.92], [7.55, 5.72, 2.94], [1.66, 11.25, 9.52], [7.18, 8.61, 8.57], [6.01, 1.68, 2.67], [5.82, 10.56, 1.91], [4.33, 0.21, 4.01], [2.7, 9.49, 3.64], [0.14, 10.51, 2.55], [9.33, 3.58, 3.25], [9.19, 9.67, 1.68], [11.37, 9.43, 0.1], [9.2, 7.79, 9.87], [6.26, 11.02, 6.88], [1.85, 3.0, 1.06], [6.46, 10.98, 9.67], [4.18, 3.84, 8.44], [2.26, 5.3, 7.49], [9.11, 10.72, 9.23], [0.46, 5.99, 5.74], [7.05, 11.2, 4.18], [0.36, 11.01, 5.37], [3.9, 9.8, 8.71], [7.5, 4.25, 0.82], [4.16, 2.49, 6.09], [3.41, 1.79, 10.71], [0.16, 3.69, 7.1], [10.5, 5.82, 8.52], [10.31, 0.31, 0.54], [3.47, 6.11, 9.67], [3.58, 3.16, 3.34], [2.49, 1.83, 8.02], [6.95, 4.59, 5.22], [5.72, 8.76, 10.96], [4.67, 3.93, 0.89], [7.69, 1.34, 8.22], [9.03, 10.84, 5.94]], "Si": [[2.91, 4.84, 8.93], [6.33, 0.39, 8.3], [9.55, 1.71, 0.51], [8.66, 8.17, 2.1], [9.04, 0.94, 9.06], [1.15, 8.27, 0.09], [2.38, 9.8, 9.21], [10.64, 10.3, 1.22], [0.41, 3.46, 1.69], [2.0, 8.07, 3.18], [5.76, 0.17, 3.22], [1.19, 4.76, 6.43], [3.99, 2.4, 7.73]], "Te": [[10.24, 2.41, 4.43], [8.96, 7.12, 8.12], [4.0, 6.39, 5.28], [7.42, 3.17, 2.59], [3.63, 9.91, 5.26], [7.7, 9.46, 10.18], [7.36, 6.62, 4.57], [11.0, 6.31, 3.97], [10.29, 3.92, 8.5], [7.32, 3.24, 6.4], [2.79, 2.24, 4.74], [10.46, 10.41, 4.22], [6.81, 4.1, 10.41], [7.32, 10.0, 5.62], [4.55, 9.74, 0.69], [1.73, 1.85, 9.83], [3.68, 2.44, 1.29]]}}, "density": {"method": "The volume that VASP's r²SCAN+rVV10 gave after the learned potential's quench.", "known_error": "It was 4% from the measured density (root mean square) in 45 oxide glasses and dense films.", "g_per_cm3": 4.64}, "thermal_conductivity": {"method": "Calculated by the harmonic theory of Allen and Feldman, in r²SCAN+rVV10 without spin, by our plane-wave PAW DFT code. That relaxed the cell's atoms again at its volume, to 0.003 eV/Å, and found its force constants by perturbation theory, at 500 eV and Γ. They were interpolated to 4×4×4 wavevectors, with the long-ranged forces of the Born charges. A mode's diffusivity sums its couplings to the others by the heat flux, and we gave that sum's delta function a Gaussian's standard deviation of 1.1 meV, which is four spacings of the lower half of the modes. The modes have Bose–Einstein statistics, and the structure is frozen at every temperature. Anharmonicity, the long free paths of sound waves, any electrons' heat and a film's interfaces are left out.", "known_error": "It usually reads low, and it failed its check on films. For about 55 bulk oxide glasses at room temperature, it gave a median 0.8 of the measured value, and 0.65 to 1.1 for eight in ten. About a quarter of those were measured as diffusivities, which we multiplied by our own heat capacities. For 19 oxide and nitride films the median was 0.8 too, but that range was 0.5 to 1.6, and it predicted the changes between one laboratory's films no better than assuming none. In–Zn and In–Ga–Zn oxides read 0.45 to 0.75, and no oxide of Hf or Zr could be checked. Other temperatures are nearly unchecked, and the cold values can be much lower still, as Si₃N₄'s was at 100 K.", "at_300_k_w_per_m_k": 0.534, "along_x_y_and_z_at_300_k_w_per_m_k": [0.55, 0.506, 0.545], "by_temperature_w_per_m_k": {"100 K": 0.313, "150 K": 0.401, "200 K": 0.461, "250 K": 0.503, "300 K": 0.534, "400 K": 0.575, "500 K": 0.6, "600 K": 0.615}}, "dielectric_response": {"method": "Perturbation theory in r²SCAN+rVV10 by our DFT code, on a shifted 2×2×2 mesh, with the ions' part from the harmonic modes at Γ. One soft mode can dominate that part in a cell.", "known_error": "These weren't themselves checked against measurements. In 356 oxide cells both constants were a median 2% above those of a method in VASP, whose static constant erred by about 25% against measured oxides. That one was 1.6 to 1.8 times too high for five of nine films with much La or Zr, and only 0.4 to 0.6 of the four highest measured constants, those of Nb₂O₅, SrTa₂O₆, LaLuO₃ and a bismuth borate.", "electronic_dielectric_constant": 3.62, "static_dielectric_constant": 14.6, "mean_born_charges_e": {"La": 4.13, "O": -2.01, "Si": 3.56, "Te": 4.11}}, "run_times": ["r²SCAN+rVV10 relaxation, perturbation theory with a field and Allen–Feldman sums in our DFT code (100 atoms): 641 s on 16 vCPUs (AMD EPYC)."]}